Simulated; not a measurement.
{"fragment": "COH", "formula": "CHO", "face": "RuAl(100)", "about": "Part of a network of reactions for the thermal atomic layer deposition of RuAl on itself. The slab was cut from the crystal at rev-vdW-DF2's lattice (a = 2.993 Å), and is 8.8 Å thick, with its lowest 57% of atoms held and Al outermost. In rev-vdW-DF2 it had the lowest surface energy of 8 endings of 5 low-index faces that aren't polar, each in its smallest cell, at chemical potentials midway between those of the film's equilibria with its two neighbouring solids. In rev-vdW-DF2's tests of this slab with Cl, CO and an adatom, a finer k-mesh than the energies' moved an energy of adsorption by up to 0.02 eV (0.9%), a wider cell (where the site was the same) by 0.02 eV (0.9%), and more held layers by 0.02 eV (1.2%), where the percentages are of those energies' mean size.", "method": "Plane-wave PAW DFT. rev-vdW-DF2 made the structures and vibrations, from starts that learned potentials proposed, and r²SCAN+rVV10, optB88-vdW and RPBE are single points on those structures. optB88-vdW is close kin to rev-vdW-DF2, so their agreement shows little, and RPBE has no dispersion, so it binds large fragments too weakly. A star marks what is adsorbed. Each fragment is alone in its cell on a clean face, where a film that grows is crowded and rough. Energies are electronic, with no zero-point energy unless they say so. The slab is Al48Ru36, with its lowest 48 atoms held, in a cell of 1.07 nm² by 25 Å, with a dipole correction. Its k-mesh is 2×2 shifted for structures and 3×3 for energies, which are extrapolated from a Gaussian smearing of 0.2 eV. Each energy had a search for lower electronic states. rev-vdW-DF2's also tested for a magnet, and the other methods have spin only where it found one. Free molecules and solids were relaxed in rev-vdW-DF2 too, in cells and meshes of their own, and each method has one cutoff for them and the slab. Atoms count as bonded within 1.22 times the sum of their covalent radii plus 0.1 Å, and hollows of different stacking aren't told apart. Wavenumbers are with the slab held still, so by the reduced mass the stretch of a bond to one of its atoms is too low, by up to about half where that atom is much the lighter.", "search": "The learned potential PET-MAD relaxed 40 starts, which were made by docking it at random sites. It then tried 16 changes to the lowest. Another learned potential relaxed 96 more starts. DFT relaxed 2 of the proposed structures.", "known_errors": ["Against 9 binding energies of H, O and small molecules on Ru, Rh and Ir, derived from measurements, the mean absolute error was 0.33 eV (29% of the mean size) in rev-vdW-DF2, 0.49 (43%) in r²SCAN+rVV10, 0.33 (29%) in optB88-vdW and 0.29 (25%) in RPBE. In rev-vdW-DF2, all of them were too strong. RPBE's error is mostly that of NH₃ and two alkanes, which it binds too weakly or not at all. In rev-vdW-DF2, 7 differences between them of over 0.2 eV (0.61 on average) were 25% off, and 100% had the right sign. So rev-vdW-DF2 missed our pass mark (0.2 eV and 25%, with differences under 50% off and 85% right in sign). Trends between faces are barely tested. No measured case had a halogen, a precursor or a large ligand, or was on Mo or a compound.", "A random 75 early fragments were searched again, about three times as hard and from another seed. In rev-vdW-DF2 that found a state over 0.1 eV lower (3% of a mean formation energy) in 6 of them, by at most 0.8 eV. The larger ones among them had had about 50 to 65 starts on PET-MAD, where later ones have 112."], "first_starts_that_became_something_else_on_PET-MAD": {"CO* + H*": 1}, "formation_energy_eV": {"reaction": "CH4(g) + H2O(g) → COH* + 2.5 H2(g)", "rev-vdW-DF2": 2.61, "r²SCAN+rVV10": 2.97, "optB88-vdW": 2.52, "RPBE": 3.22, "range": "0.70 eV, 25% of their mean size (0.45 eV without RPBE)", "signs": "agree"}, "in_rev-vdW-DF2": {"bonded": "C to 3 Al and 1 Ru; O to 1 Al", "bonds_to_the_slab_Å": {"C1–Al(s)": [1.94, 1.99, 2.54], "C1–Ru(s)": [2.28], "O2–Al(s)": [1.98]}, "own_bonds_Å": {"C1–O2": 1.6, "O2–H3": 0.98}, "bader_charge_e": -1.94, "bader_charges_e": {"C1": -1.31, "O2": -1.19, "H3": 0.56}, "work_function_eV": {"clean": 3.36, "with_it": 3.33}, "d_band_centre_of_the_bonded_atoms_when_clean_eV": -1.24, "largest_move_of_a_slab_atom_Å": 0.21, "poses_and_their_eV_above_it_on_the_structures_mesh": [["C to 3 Al and 1 Ru; O to 1 Al", 0.0], ["C to 2 Al and 2 Ru; O to 1 Al", 0.35]], "structure_Å": "C1 0.00 0.00 0.95; O2 -0.46 -1.33 1.71; H3 0.01 -1.34 2.57; Ru(s) -0.38 -0.36 -1.28; Al(s) -0.83 1.65 0.21; Al(s) 1.76 0.05 0.12; Al(s) -0.01 -2.40 0.11"}, "run_times": ["a search for a fragment's poses with the learned potential PET-MAD (87 atoms): 120 s on 16 vCPUs (AMD EPYC).", "relaxations with a learned potential, and not DFT (87 atoms): 14 s on one shared H100.", "rev-vdW-DF2 relaxation of a slab, 3 runs (84 to 87 atoms): 28 to 87 s each on 16 vCPUs (AMD EPYC).", "rev-vdW-DF2 single point on a slab, with a search for lower electronic states, 3 runs (84 to 87 atoms): 19 to 344 s each on 16 vCPUs (AMD EPYC).", "r²SCAN+rVV10 single point on a slab, with a search for lower electronic states, 2 runs (84 to 87 atoms): 89 to 170 s each on 16 vCPUs (AMD EPYC).", "optB88-vdW single point on a slab, with a search for lower electronic states, 2 runs (84 to 87 atoms): 42 to 79 s each on 16 vCPUs (AMD EPYC).", "RPBE single point on a slab, with a search for lower electronic states, 2 runs (84 to 87 atoms): 21 to 52 s each on 16 vCPUs (AMD EPYC).", "rev-vdW-DF2 force constants of an adsorbate by finite differences in the DFT code (87 atoms): 281 s on 16 vCPUs (AMD EPYC)."]}